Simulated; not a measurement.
{"formula": "Y3Fe2CoNi6", "space_group": "R-3m", "property": "plasma frequency and Fermi velocity", "method": {"name": "r²SCAN", "program": "The DFT code and BoltzTraP2 26.3.1", "known_error": "In our tests on 28 metals, its plasma frequencies missed the measured ones by 13% in the median and were mostly too high, most of all in the magnets Fe and FeSn, at 1.7 and 2.6 times the measured."}, "notes": ["BoltzTraP2 interpolated the bands from 2480 irreducible k-points. The sums over the Fermi surface are at 300 K, without spin–orbit coupling. The plasma frequency is Drude's, unscreened. All electrons are taken to have one mean free path λ, which isn't calculated. Correlations that make electrons heavier are left out.", "These are the figures of the magnetic order that is given, and can change much with that order.", "The remaining notes are on the crystal's structure and ground state.", "r²SCAN puts the magnetic metals Cr, Fe and Co too low in energy beside many of their compounds, so one that has been made can seem unstable, most of all where that element is among its competing phases.", "r²SCAN can give a metal moments that are too large, or that the real one lacks, and can choose the wrong order."], "values": {"plasma_frequency_eV": 2.65, "rms_fermi_velocity_1e5_m_per_s": 2.59, "resistivity_times_mean_free_path_1e-16_ohm_m2": 21.9, "lowest_plasma_frequency_eV": 2.38, "highest_plasma_frequency_eV": 3.12, "resistivity_times_mean_free_path_along_best_axis_1e-16_ohm_m2": 15.1, "resistivity_times_mean_free_path_along_worst_axis_1e-16_ohm_m2": 28.3, "spin_polarisation_of_current_percent": 58}, "structure": {"cell": {"a": 5.032, "c": 24.006}, "sites": [["Y", "3a", 0, 0, 0], ["Y", "6c", 0, 0, 0.1388], ["Fe", "6c", 0, 0, 0.3326], ["Co", "3b", 0, 0, 0.5], ["Ni", "18h", 0.166, 0.834, 0.4143]], "relaxed_in": "r²SCAN", "starting_structure": "a calculated one from the Open Quantum Materials Database"}, "ground_state": {"method": "r²SCAN", "program": "dft", "energy_above_hull_meV_per_atom": 67, "magnetic_order": "ferromagnetic"}, "notes_on_the_results": {"notes": ["The plasma frequency is 2.38 eV in the ab plane and 3.12 along c, with a root mean square of 2.65.", "The resistivity times λ is 28.3 × 10⁻¹⁶ Ω m² in the ab plane and 15.1 along c, with a harmonic mean of 21.9.", "The mean plasma frequency is 2.36 eV for the majority spin and 1.21 eV for the minority spin, which add in squares. In these sums the two spins have 0.21 and 0.38 states per eV and atom, with root-mean-square velocities of 3.87 and 1.47 × 10⁵ m/s. With one relaxation time, the current's spin polarisation is 58%, in favour of the majority spin."]}, "run_times": {"this_property": ["r²SCAN single point with band energies, 18 runs (12 atoms, 500 k-points, spin-polarised): from 85 s (bands at 58 k-points) to 10 min (bands at 275 k-points) on 4 vCPUs (Intel Xeon), summing to 62 min.", "BoltzTraP2, band interpolation and Boltzmann transport, 5 runs (12 atoms, 16 bands): from 7 s (396 irreducible k-points) to 57 s (2,480 irreducible k-points) on 4 vCPUs, summing to 98 s.", "Together these used 4.3 vCPU-hours."]}}